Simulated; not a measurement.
{"formula": "TaSe2", "space_group": "C2/m", "property": "relaxed structure and formation energy", "method": {"name": "r²SCAN+rVV10", "program": "dft", "known_error": "On layered crystals in our tests, it missed measured formation enthalpies by 0.08 eV per atom and volumes by 1.9% on average. Its competing phases and elements may have used any of our builds. Put on one zero, their energies agreed within 0.13 meV per atom in nine of ten, but about one magnetic run in fifty ended in another state."}, "notes": ["A learned potential took the relaxation's first steps, and DFT finished it. No distortion of lower symmetry was looked for, except any that an order of spins or orbitals brings, so the crystal may be unstable against one.", "The values with spin–orbit coupling rest on a further run, with no atom moved. All the others leave it out.", "The hull is built from a list of measured and predicted phases of these elements, in the same method. Most of those were relaxed by a learned potential and then loosely by DFT, which in a few left the potential's cell as it was.", "In our tests the cohesive energies of 22 transition metals missed by 0.4 eV per atom on average, and a compound carries its elements' errors in proportion.", "The states at the Fermi level are averaged over about 0.1 eV.", "A label such as Ta1 counts that element's sites, in the structure's order.", "The formation energy is relative to bcc Ta and trigonal Se."], "structure": {"cell": {"a": 13.831, "b": 3.485, "c": 8.798, "beta": 110.4}, "sites": [["Ta", "2a", 0, 0, 0], ["Ta", "4i", 0.3477, 0, 0.6943], ["Se", "4i", 0.017, 0, 0.3079], ["Se", "4i", 0.3009, 0, 0.3688], ["Se", "4i", 0.356, 0, 0.9834]], "relaxed_in": "r²SCAN+rVV10", "before_relaxation": {"source": "a calculated one from the Alexandria database", "space_group": "C2/m", "cell": {"a": 14.479, "b": 3.484, "c": 9.131, "beta": 113.25}, "sites": [["Ta", "2a", 0, 0, 0], ["Ta", "4i", 0.3476, 0, 0.6942], ["Se", "4i", 0.0196, 0, 0.3018], ["Se", "4i", 0.2986, 0, 0.374], ["Se", "4i", 0.3588, 0, 0.9781]]}}, "values": {"formation_energy_eV_per_atom": -0.919, "energy_above_hull_meV_per_atom": 20, "cohesive_energy_eV_per_atom": 5.5, "band_gap_eV": 0.0, "states_at_fermi_level_per_eV_per_atom": 0.4, "unenhanced_sommerfeld_coefficient_mJ_per_K2_per_mol_of_atoms": 0.95, "density_g_per_cm3": 8.5, "volume_Å3_per_atom": 22.08, "magnetic_order": "none", "formation_energy_with_spin_orbit_eV_per_atom": -0.916, "band_gap_with_spin_orbit_eV": 0.0, "states_at_fermi_level_with_spin_orbit_per_eV_per_atom": 0.42, "dimensions_of_bonding": 2, "is_polar": false, "nearest_neighbours_Å": {"Ta–Se": 2.51}, "neighbours": {"Ta1": "6 Se (4 at 2.61 and 2 at 2.64 Å) and 6 Ta (4 at 3.28 and 2 at 3.48 Å) [TaSe₆ octahedron, angles 81 to 99°]", "Ta2": "6 Se at 2.51 to 2.71 Å and 2 Ta at 3.28 Å [TaSe₆ octahedron, angles 84 to 103°]", "Se1": "3 Ta (2 at 2.56 and 1 at 2.64 Å)", "Se2": "3 Ta (2 at 2.60 and 1 at 2.71 Å)", "Se3": "3 Ta (1 at 2.51 and 2 at 2.61 Å)"}, "lowest_mixture_of_other_formulas": [{"formula": "Ta7Se12", "space_group": "C2/m", "share_of_atoms": 0.704, "formation_energy_eV_per_atom": -0.915, "structure_is_by_analogy": true}, {"formula": "TaSe3", "space_group": "P2_1/m", "share_of_atoms": 0.296, "formation_energy_eV_per_atom": -0.762, "structure_is_from": "the Materials Project"}], "energy_above_that_mixture_meV_per_atom": -49}, "measured": ["Measured on TaSe2 (P63/mmc): Sommerfeld coefficient 1.5 mJ/(K² mol of atoms) (with the Fermi surface partly gapped by charge-density waves, from the heat capacity).", "Measured on TaSe2 (2H, P63/mmc): band gap 0 eV (a metal, no gap).", "Measured on TaSe2 (2H, P63/mmc): density 8.66 g/cm³.", "Measured on TaSe2 (α): density 8.6 g/cm³.", "Measured on TaSe2 (P63/mmc): volume 21.58 Å³/atom (diffraction)."], "notes_on_the_results": {"notes": ["Through its 6 Se, each Ta shares edges with 6 Ta.", "The strongest bonds, judged by their lengths, form layers, and the shortest contact between those is Se–Se at 3.51 Å.", "The crystal lies 20 meV per atom above another structure of this formula, a measured one (COD 2310532) in space group P6_3/mmc. That structure has a formation energy of −0.938 eV per atom and 22.2 Å³ per atom, and is listed with 6 atoms in its primitive cell. On its own mesh of k-points, that structure's gap is zero in r²SCAN+rVV10 (a full calculation may find another magnetic order, and a gap that differs by about 1 eV).", "No lower state came from starting with parallel or opposed spins."]}, "run_times": {"relaxation_and_ground_state": ["The learned potential PET-MAD, first guess at the structure, which DFT may not use (9 atoms): 15 s on 4 vCPUs (AMD EPYC).", "r²SCAN+rVV10 single point, 4 runs (9 atoms): from 10 s (200 k-points, light settings) to 18 s (60 k-points, spin-polarised) on 4 vCPUs (AMD EPYC), summing to 52 s.", "r²SCAN+rVV10 single point, 9 runs (spin-polarised, light settings): from 8 s (9 atoms, 180 k-points) to 23 s (18 atoms, 90 k-points) on 16 vCPUs, summing to 1.9 min.", "r²SCAN+rVV10 relaxation, 2 runs (9 atoms): 16 s (225 k-points, 8 steps) and 23 s (480 k-points, 5 steps) on 16 vCPUs (AMD EPYC).", "r²SCAN+rVV10 single point with band energies (9 atoms, 240 k-points, bands at 320 k-points): 14 s on 16 vCPUs (AMD EPYC).", "r²SCAN+rVV10 single point with density of states (9 atoms, 108 k-points, 864-point k-mesh for the density of states): 10 s on 16 vCPUs (Intel Xeon).", "r²SCAN+rVV10+SOC single point with density of states (9 atoms, 108 k-points, 864-point k-mesh for the density of states): 22 s on 16 vCPUs (AMD EPYC).", "Together these used 58 vCPU-minutes."]}}